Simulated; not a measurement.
{"material": "amorphous Ti₀.₈Zr₀.₂O₂ on Si₃Ge", "family": "amorphous insulators on silicon, germanium and other cubic channels", "design": {"channel": "Si3Ge", "host": "Ti", "guest": "Zr", "share": 0.2, "nitrogen": 0}, "what": "one periodic stack of amorphous Ti₀.₈Zr₀.₂O₂ and Si₃Ge(001), with two interfaces", "formula": "Ti32Zr8Ge24O96Si64", "method": "A stack is periodic, with two abrupt interfaces on Si₃Ge(001), and has no native oxide, interlayer, hydrogen or fixed charge. The insulator has just enough extra anions to take the electrons of the faces' cut bonds. The channel is an unstrained, ordered cell of eight atoms, and not a random alloy. The insulator was melted and quenched between the faces by the learned potential PET-MAD, with every mass set to 25 u, under restraints that keep the channel whole, its back bonds free of anions, the anions apart and the film unpolarised. Then r²SCAN relaxed it for up to about eight steps at one k-point, with the channel's inner planes held, and lined up the two sides by the potentials at their atoms. The insulator's edges are medians over 6 cells of the glass alone, which PET-MAD quenched and r²SCAN relaxed. They are from PBE0 with 1/ε∞ of exact exchange, in one snapshot of PET-MAD's zero-point and 300 K vibrations. The channel's edges are HSE06's at r²SCAN's lattice, with the valence edge raised as spin–orbit coupling raises r²SCAN's. The code is our DFT code, but for the channel's lattice and spin–orbit shift and the glass's ε∞, which are VASP's.", "check_against_measurements": {"summary": "This method failed its check, against internal photoemission from one group on 12 channels and photoemission from seven groups on silicon. Between channels, a change in the insulator's conduction edge over the channel's valence edge was 0.68 eV off (root mean square), where 0.5 was allowed and predicting no change gives 0.70. A change of insulator was 0.69 eV off for electrons, against 0.64, and 0.87 for holes, against 0.92. Without silica, both were about twice as far off as predicting no change. Against internal photoemission, the conduction edges of insulators other than silica lay 0.5 eV too low on silicon, on average, and 0.5 eV too high on germanium. Barriers for holes were 0.7 eV too high on average, and Al₂O₃'s and HfO₂'s on silicon 0.9 to 2.3 eV too high. Nine of the alloy channels weren't compared, SiGe among them. The channel's gap, which the barrier for electrons subtracts, is unchecked, as are the density, the permittivity and the bonds.", "properties": {}}, "caveats": ["The potential feels no long-range field, and it sets where the ions near the interface end up, and so the interface's dipole. Melting eight pairs again in r²SCAN moved their mean barriers by up to 0.7 eV, and the standard errors leave that out.", "A stack has a gap if r²SCAN gives it over 0.3 eV at its one k-point. The others are averaged in, and the mean is unsound if they are the majority.", "By our own rule, a cell is partly crystallised if its cations' strongest Bragg peak is over half a perfect crystal's. Glassy ones have 0.15 to 0.4 of it, and some lie between.", "The hybrid's gaps of these glasses can miss those of real films by about 2 eV either way. Silica's is 9.9 eV against a measured 8.9 (Afanas'ev and Stesmans, 2000)."], "against_photoemission": "This very pair wasn't compared. In the check's TiO₂ on Si, the barrier for holes is 1.13 eV above one group's measured value. This design may miss by another amount.", "this_stack": {"electron_barrier_ev": 0.169, "hole_barrier_ev": 3.694, "r2scan_gap_at_one_k_point_ev": 0.083}, "mean_of_all_stacks": {"electron_barrier_ev": 0.273, "hole_barrier_ev": 3.592, "percent_with_a_gap": 50.0}, "partly_crystallised": false, "strongest_bragg_peak_of_the_cations": 0.295, "mean_atom_of_the_channel_faces": {"bonds_to_insulator_anions": 2.062, "bonds_to_insulator_cations": 0.0, "bonds_along_the_face": 0.0, "share_with_under_four_bonds": 0.0}, "largest_force_left_ev_angstrom": 0.128, "quench_ps": 13.8, "structure_from_learned_potential": {"lattice_angstrom": [[10.99, 0.0, 0.0], [0.0, 10.99, 0.0], [0.0, 0.0, 31.286]], "sites_fractional": [["Si", 0.0092, 0.0318, 0.4448], ["Si", 0.2289, 0.2222, 0.4398], ["Si", 0.9746, 0.4736, 0.4422], ["Si", 0.2626, 0.7598, 0.4426], ["Si", 0.4686, 0.9665, 0.4372], ["Si", 0.774, 0.2636, 0.4411], ["Si", 0.5184, 0.5176, 0.4439], ["Si", 0.7151, 0.7356, 0.4416], ["Ge", 0.1195, 0.3692, 0.3975], ["Si", 0.3708, 0.119, 0.3963], ["Ge", 0.1127, 0.8719, 0.4022], ["Si", 0.3734, 0.6216, 0.3982], ["Ge", 0.6185, 0.3662, 0.4005], ["Si", 0.8778, 0.1285, 0.3949], ["Ge", 0.6149, 0.8677, 0.3929], ["Si", 0.8723, 0.6284, 0.4012], ["Si", 0.9993, 0.2488, 0.3503], ["Ge", 0.2428, 0.9943, 0.3527], ["Si", 0.9954, 0.7475, 0.3543], ["Ge", 0.2484, 0.4976, 0.3532], ["Si", 0.4965, 0.2456, 0.3532], ["Ge", 0.7489, 0.9995, 0.3522], ["Si", 0.4925, 0.7418, 0.3501], ["Ge", 0.7479, 0.4993, 0.3543], ["Si", 0.1236, 0.1264, 0.3074], ["Si", 0.3764, 0.3736, 0.3074], ["Si", 0.1236, 0.6264, 0.3074], ["Si", 0.3764, 0.8736, 0.3074], ["Si", 0.6236, 0.1264, 0.3074], ["Si", 0.8764, 0.3736, 0.3074], ["Si", 0.6236, 0.6264, 0.3074], ["Si", 0.8764, 0.8736, 0.3074], ["Si", 0.9986, 0.0014, 0.2644], ["Si", 0.2514, 0.2486, 0.2644], ["Si", 0.9986, 0.5014, 0.2644], ["Si", 0.2514, 0.7486, 0.2644], ["Si", 0.4986, 0.0014, 0.2644], ["Si", 0.7514, 0.2486, 0.2644], ["Si", 0.4986, 0.5014, 0.2644], ["Si", 0.7514, 0.7486, 0.2644], ["Ge", 0.1236, 0.3736, 0.2205], ["Si", 0.3764, 0.1264, 0.2205], ["Ge", 0.1236, 0.8736, 0.2205], ["Si", 0.3764, 0.6264, 0.2205], ["Ge", 0.6236, 0.3736, 0.2205], ["Si", 0.8764, 0.1264, 0.2205], ["Ge", 0.6236, 0.8736, 0.2205], ["Si", 0.8764, 0.6264, 0.2205], ["Si", 0.9986, 0.2486, 0.1756], ["Ge", 0.2514, 0.0014, 0.1756], ["Si", 0.9986, 0.7486, 0.1756], ["Ge", 0.2514, 0.5014, 0.1756], ["Si", 0.4986, 0.2486, 0.1756], ["Ge", 0.7514, 0.0014, 0.1756], ["Si", 0.4986, 0.7486, 0.1756], ["Ge", 0.7514, 0.5014, 0.1756], ["Si", 0.1236, 0.1264, 0.1317], ["Si", 0.3764, 0.3736, 0.1317], ["Si", 0.1236, 0.6264, 0.1317], ["Si", 0.3764, 0.8736, 0.1317], ["Si", 0.6236, 0.1264, 0.1317], ["Si", 0.8764, 0.3736, 0.1317], ["Si", 0.6236, 0.6264, 0.1317], ["Si", 0.8764, 0.8736, 0.1317], ["Si", 0.0034, 0.9917, 0.0888], ["Si", 0.2471, 0.2538, 0.0913], ["Si", 0.9993, 0.5014, 0.0892], ["Si", 0.2524, 0.7461, 0.0858], ["Si", 0.504, 0.9975, 0.0878], ["Si", 0.7546, 0.2481, 0.0888], ["Si", 0.5096, 0.4932, 0.0899], ["Si", 0.7509, 0.7533, 0.0865], ["Ge", 0.1239, 0.3744, 0.045], ["Si", 0.3756, 0.1317, 0.0516], ["Ge", 0.1058, 0.8543, 0.0393], ["Si", 0.4014, 0.629, 0.0478], ["Ge", 0.6248, 0.3613, 0.0424], ["Si", 0.8927, 0.1314, 0.0488], ["Ge", 0.6266, 0.8806, 0.0373], ["Si", 0.8906, 0.6359, 0.0469], ["Si", 0.0357, 0.2198, 0.0017], ["Ge", 0.2424, 0.0105, 0.0099], ["Si", 0.9901, 0.8326, 0.9704], ["Ge", 0.2845, 0.4866, 0.0092], ["Si", 0.4672, 0.259, 0.0013], ["Ge", 0.77, 0.0298, 0.9973], ["Si", 0.5404, 0.7125, 0.996], ["Ge", 0.7562, 0.5081, 0.0046], ["O", 0.8674, 0.2083, 0.7804], ["O", 0.2006, 0.3402, 0.6445], ["O", 0.2972, 0.7763, 0.8952], ["O", 0.7421, 0.0821, 0.6422], ["Ti", 0.7432, 0.3244, 0.7573], ["O", 0.0406, 0.5115, 0.4863], ["Zr", 0.212, 0.1954, 0.7555], ["O", 0.9528, 0.2737, 0.9636], ["O", 0.8987, 0.9985, 0.8301], ["O", 0.41, 0.7082, 0.8026], ["Ti", 0.8075, 0.6377, 0.772], ["O", 0.9176, 0.4029, 0.6328], ["O", 0.9015, 0.5831, 0.8721], ["O", 0.3544, 0.2744, 0.5874], ["Ti", 0.8277, 0.1446, 0.8361], ["Zr", 0.3553, 0.1816, 0.6488], ["Ti", 0.2703, 0.9633, 0.573], ["O", 0.6233, 0.6474, 0.7591], ["Ti", 0.8301, 0.636, 0.9209], ["O", 0.2003, 0.1042, 0.5503], ["O", 0.9478, 0.6953, 0.957], ["O", 0.7425, 0.1419, 0.9536], ["Ti", 0.9342, 0.1624, 0.7261], ["O", 0.2578, 0.795, 0.6612], ["O", 0.4146, 0.1997, 0.7608], ["Ti", 0.2806, 0.4505, 0.6016], ["O", 0.3497, 0.9341, 0.9757], ["Ti", 0.4014, 0.9007, 0.6725], ["O", 0.3811, 0.371, 0.9867], ["O", 0.8692, 0.3731, 0.4541], ["O", 0.942, 0.8439, 0.7623], ["O", 0.9208, 0.6559, 0.6292], ["Ti", 0.2827, 0.6042, 0.9085], ["O", 0.5491, 0.7012, 0.5465], ["O", 0.3107, 0.5743, 0.5546], ["O", 0.6736, 0.2728, 0.8145], ["O", 0.6271, 0.617, 0.4481], ["O", 0.6832, 0.5554, 0.6615], ["O", 0.0018, 0.8371, 0.6702], ["O", 0.5995, 0.3883, 0.7358], ["O", 0.552, 0.7767, 0.8616], ["Ti", 0.8175, 0.2869, 0.9291], ["Zr", 0.0993, 0.7375, 0.6239], ["O", 0.2249, 0.5776, 0.6367], ["O", 0.6413, 0.1262, 0.7352], ["Ti", 0.4161, 0.88, 0.9269], ["O", 0.3106, 0.0068, 0.6281], ["O", 0.4111, 0.9149, 0.5516], ["O", 0.8024, 0.4717, 0.7726], ["O", 0.0676, 0.0773, 0.7626], ["Ti", 0.5751, 0.3563, 0.8496], ["O", 0.0791, 0.8863, 0.9331], ["Ti", 0.0373, 0.6246, 0.8435], ["O", 0.3057, 0.0012, 0.8991], ["O", 0.7673, 0.7752, 0.9057], ["O", 0.6625, 0.3284, 0.6301], ["O", 0.367, 0.8637, 0.4529], ["Ti", 0.4429, 0.3522, 0.7432], ["Zr", 0.0995, 0.4946, 0.7529], ["O", 0.2435, 0.2369, 0.8259], ["O", 0.2886, 0.2735, 0.4845], ["O", 0.8226, 0.6762, 0.7128], ["O", 0.2138, 0.6973, 0.4862], ["O", 0.8, 0.4661, 0.9492], ["Ti", 0.5562, 0.434, 0.6509], ["Ti", 0.816, 0.0904, 0.5237], ["Ti", 0.6592, 0.0308, 0.6862], ["Ti", 0.3126, 0.6479, 0.6862], ["O", 0.7413, 0.1906, 0.4849], ["O", 0.6991, 0.8657, 0.6973], ["O", 0.1241, 0.124, 0.4548], ["Ti", 0.2894, 0.4009, 0.8267], ["O", 0.4446, 0.9601, 0.7341], ["O", 0.251, 0.5704, 0.9627], ["O", 0.0731, 0.6404, 0.566], ["O", 0.4094, 0.7608, 0.7192], ["O", 0.5123, 0.8084, 0.6503], ["Ti", 0.4741, 0.5636, 0.5463], ["O", 0.4482, 0.398, 0.8058], ["O", 0.4994, 0.0605, 0.6646], ["O", 0.9348, 0.0165, 0.4896], ["O", 0.1462, 0.4927, 0.8185], ["O", 0.1977, 0.8592, 0.7749], ["O", 0.4596, 0.56, 0.6863], ["Ti", 0.1651, 0.8872, 0.8839], ["Ti", 0.0482, 0.3461, 0.6675], ["Ti", 0.864, 0.551, 0.6629], ["O", 0.3808, 0.9957, 0.8104], ["O", 0.8662, 0.1883, 0.5667], ["O", 0.8857, 0.2459, 0.879], ["Ti", 0.8834, 0.8534, 0.7074], ["O", 0.4672, 0.4798, 0.6021], ["Zr", 0.8233, 0.2351, 0.6256], ["O", 0.07, 0.3042, 0.7309], ["O", 0.1327, 0.6029, 0.8911], ["O", 0.7101, 0.9902, 0.5503], ["O", 0.1733, 0.3994, 0.5572], ["Ti", 0.1509, 0.5792, 0.524], ["O", 0.6219, 0.96, 0.8023], ["O", 0.0651, 0.7949, 0.8444], ["O", 0.6587, 0.6287, 0.9833], ["O", 0.8214, 0.2858, 0.7068], ["O", 0.6487, 0.3052, 0.9018], ["O", 0.4818, 0.4877, 0.4937], ["O", 0.8587, 0.0252, 0.713], ["O", 0.1469, 0.8595, 0.5823], ["O", 0.0029, 0.5022, 0.6967], ["Zr", 0.6946, 0.8869, 0.8583], ["O", 0.4653, 0.1897, 0.8676], ["Ti", 0.3572, 0.8386, 0.7732], ["O", 0.1403, 0.1252, 0.9858], ["Ti", 0.0477, 0.9296, 0.7964], ["O", 0.5385, 0.0014, 0.4805], ["O", 0.9811, 0.6136, 0.7848], ["O", 0.2547, 0.1422, 0.6986], ["Ti", 0.5701, 0.6633, 0.8202], ["O", 0.5561, 0.9657, 0.9132], ["O", 0.6059, 0.5195, 0.849], ["O", 0.7451, 0.7299, 0.8174], ["O", 0.1514, 0.0113, 0.8438], ["O", 0.9866, 0.1919, 0.6628], ["Ti", 0.5804, 0.139, 0.9103], ["Ti", 0.32, 0.093, 0.8508], ["O", 0.8766, 0.923, 0.9753], ["Zr", 0.5838, 0.8826, 0.5265], ["O", 0.3381, 0.4687, 0.8773], ["Ti", 0.2509, 0.2542, 0.5409], ["O", 0.4706, 0.7325, 0.951], ["O", 0.5017, 0.1779, 0.9604], ["O", 0.2121, 0.6119, 0.7288], ["O", 0.7062, 0.0772, 0.87], ["Ti", 0.5279, 0.0567, 0.7712], ["O", 0.4417, 0.324, 0.6792], ["Zr", 0.6031, 0.6957, 0.6975], ["O", 0.2682, 0.3861, 0.7572], ["O", 0.7144, 0.8057, 0.4865]]}, "structure_after_r2scan": {"lattice_angstrom": [[10.99, 0.0, 0.0], [0.0, 10.99, 0.0], [0.0, 0.0, 31.286]], "sites_fractional": [["Si", 0.0116, 0.0405, 0.4437], ["Si", 0.2297, 0.2309, 0.4364], ["Si", 0.9759, 0.4795, 0.439], ["Si", 0.2683, 0.7655, 0.4394], ["Si", 0.4698, 0.9736, 0.4345], ["Si", 0.7767, 0.27, 0.4396], ["Si", 0.5214, 0.5248, 0.4429], ["Si", 0.7165, 0.7421, 0.4397], ["Ge", 0.1194, 0.3752, 0.3951], ["Si", 0.3716, 0.1252, 0.395], ["Ge", 0.1126, 0.876, 0.4024], ["Si", 0.3766, 0.6249, 0.3971], ["Ge", 0.6175, 0.3695, 0.4008], ["Si", 0.8778, 0.1321, 0.3945], ["Ge", 0.6161, 0.8729, 0.3915], ["Si", 0.8733, 0.6346, 0.4004], ["Si", 0.0, 0.2499, 0.3495], ["Ge", 0.2438, 0.9965, 0.3524], ["Si", 0.9973, 0.7499, 0.3535], ["Ge", 0.2515, 0.5012, 0.3518], ["Si", 0.4987, 0.2483, 0.3523], ["Ge", 0.7516, 0.0024, 0.3513], ["Si", 0.4952, 0.7442, 0.3494], ["Ge", 0.7492, 0.5016, 0.3542], ["Si", 0.1236, 0.1264, 0.3074], ["Si", 0.3764, 0.3736, 0.3074], ["Si", 0.1236, 0.6264, 0.3074], ["Si", 0.3764, 0.8736, 0.3074], ["Si", 0.6236, 0.1264, 0.3074], ["Si", 0.8764, 0.3736, 0.3074], ["Si", 0.6236, 0.6264, 0.3074], ["Si", 0.8764, 0.8736, 0.3074], ["Si", 0.9986, 0.0014, 0.2644], ["Si", 0.2514, 0.2486, 0.2644], ["Si", 0.9986, 0.5014, 0.2644], ["Si", 0.2514, 0.7486, 0.2644], ["Si", 0.4986, 0.0014, 0.2644], ["Si", 0.7514, 0.2486, 0.2644], ["Si", 0.4986, 0.5014, 0.2644], ["Si", 0.7514, 0.7486, 0.2644], ["Ge", 0.1236, 0.3736, 0.2205], ["Si", 0.3764, 0.1264, 0.2205], ["Ge", 0.1236, 0.8736, 0.2205], ["Si", 0.3764, 0.6264, 0.2205], ["Ge", 0.6236, 0.3736, 0.2205], ["Si", 0.8764, 0.1264, 0.2205], ["Ge", 0.6236, 0.8736, 0.2205], ["Si", 0.8764, 0.6264, 0.2205], ["Si", 0.9986, 0.2486, 0.1756], ["Ge", 0.2514, 0.0014, 0.1756], ["Si", 0.9986, 0.7486, 0.1756], ["Ge", 0.2514, 0.5014, 0.1756], ["Si", 0.4986, 0.2486, 0.1756], ["Ge", 0.7514, 0.0014, 0.1756], ["Si", 0.4986, 0.7486, 0.1756], ["Ge", 0.7514, 0.5014, 0.1756], ["Si", 0.1236, 0.1264, 0.1317], ["Si", 0.3764, 0.3736, 0.1317], ["Si", 0.1236, 0.6264, 0.1317], ["Si", 0.3764, 0.8736, 0.1317], ["Si", 0.6236, 0.1264, 0.1317], ["Si", 0.8764, 0.3736, 0.1317], ["Si", 0.6236, 0.6264, 0.1317], ["Si", 0.8764, 0.8736, 0.1317], ["Si", 0.002, 0.9929, 0.0884], ["Si", 0.2462, 0.2557, 0.0912], ["Si", 0.9942, 0.5052, 0.0887], ["Si", 0.2486, 0.7485, 0.0858], ["Si", 0.5037, 0.9986, 0.0873], ["Si", 0.7534, 0.2495, 0.0886], ["Si", 0.5094, 0.494, 0.0894], ["Si", 0.7509, 0.7517, 0.0858], ["Ge", 0.122, 0.3788, 0.0448], ["Si", 0.3787, 0.1372, 0.0517], ["Ge", 0.1048, 0.8593, 0.0376], ["Si", 0.3961, 0.6308, 0.0484], ["Ge", 0.63, 0.366, 0.0405], ["Si", 0.8936, 0.1352, 0.0485], ["Ge", 0.6262, 0.883, 0.0353], ["Si", 0.8983, 0.6478, 0.0442], ["Si", 0.0358, 0.2253, 0.0013], ["Ge", 0.2409, 0.021, 0.0117], ["Si", 0.9994, 0.8502, 0.9678], ["Ge", 0.2847, 0.4867, 0.0094], ["Si", 0.4695, 0.2643, 0.0018], ["Ge", 0.7755, 0.033, 0.9968], ["Si", 0.5311, 0.7132, 0.9963], ["Ge", 0.7584, 0.5208, 0.0046], ["O", 0.8663, 0.2211, 0.78], ["O", 0.202, 0.353, 0.6412], ["O", 0.3074, 0.7877, 0.8945], ["O", 0.7267, 0.0982, 0.6412], ["Ti", 0.7573, 0.3559, 0.7582], ["O", 0.0459, 0.5175, 0.4826], ["Zr", 0.2242, 0.206, 0.7554], ["O", 0.9589, 0.281, 0.9615], ["O", 0.9231, 0.0137, 0.8315], ["O", 0.4272, 0.7165, 0.789], ["Ti", 0.84, 0.671, 0.7711], ["O", 0.921, 0.4179, 0.632], ["O", 0.9208, 0.5927, 0.8683], ["O", 0.3606, 0.2975, 0.5842], ["Ti", 0.8261, 0.1411, 0.8345], ["Zr", 0.3481, 0.2112, 0.6474], ["Ti", 0.2658, 0.9843, 0.567], ["O", 0.6498, 0.6752, 0.7546], ["Ti", 0.8516, 0.6374, 0.9187], ["O", 0.2037, 0.1257, 0.5431], ["O", 0.9661, 0.7126, 0.9509], ["O", 0.7427, 0.1582, 0.9562], ["Ti", 0.9442, 0.1836, 0.7279], ["O", 0.2967, 0.8034, 0.6329], ["O", 0.4356, 0.202, 0.7557], ["Ti", 0.2862, 0.468, 0.5991], ["O", 0.3488, 0.9462, 0.9753], ["Ti", 0.3939, 0.9264, 0.6578], ["O", 0.3806, 0.373, 0.9856], ["O", 0.8716, 0.3797, 0.4522], ["O", 0.9545, 0.8513, 0.762], ["O", 0.9337, 0.6719, 0.6258], ["Ti", 0.3064, 0.6146, 0.9112], ["O", 0.5491, 0.7169, 0.5447], ["O", 0.3174, 0.5852, 0.5523], ["O", 0.6794, 0.3043, 0.813], ["O", 0.6319, 0.6219, 0.4473], ["O", 0.7, 0.5769, 0.6595], ["O", 0.0402, 0.8429, 0.6682], ["O", 0.612, 0.4056, 0.7314], ["O", 0.5552, 0.8113, 0.849], ["Ti", 0.8228, 0.297, 0.928], ["Zr", 0.1099, 0.7537, 0.6141], ["O", 0.2288, 0.5924, 0.6352], ["O", 0.654, 0.122, 0.7269], ["Ti", 0.42, 0.8901, 0.9292], ["O", 0.2995, 0.044, 0.621], ["O", 0.4116, 0.9341, 0.5504], ["O", 0.8179, 0.5017, 0.7713], ["O", 0.0781, 0.0961, 0.7646], ["Ti", 0.5862, 0.3812, 0.8504], ["O", 0.0909, 0.9065, 0.9311], ["Ti", 0.0613, 0.6357, 0.8426], ["O", 0.3245, 0.0086, 0.8961], ["O", 0.7613, 0.7652, 0.905], ["O", 0.664, 0.3496, 0.6315], ["O", 0.3703, 0.8703, 0.4513], ["Ti", 0.457, 0.3577, 0.7432], ["Zr", 0.1238, 0.5107, 0.7495], ["O", 0.2633, 0.2469, 0.8252], ["O", 0.2911, 0.2923, 0.4796], ["O", 0.8473, 0.6926, 0.7101], ["O", 0.2219, 0.7003, 0.4831], ["O", 0.8079, 0.4816, 0.9471], ["Ti", 0.5653, 0.4582, 0.6524], ["Ti", 0.8218, 0.105, 0.5237], ["Ti", 0.6409, 0.0232, 0.6799], ["Ti", 0.3232, 0.6801, 0.679], ["O", 0.7448, 0.2015, 0.4848], ["O", 0.7448, 0.8823, 0.6896], ["O", 0.1277, 0.1318, 0.4525], ["Ti", 0.3063, 0.4119, 0.8278], ["O", 0.5324, 0.9201, 0.7444], ["O", 0.2529, 0.5694, 0.9613], ["O", 0.0778, 0.653, 0.5601], ["O", 0.3468, 0.8397, 0.7071], ["O", 0.5454, 0.8634, 0.6552], ["Ti", 0.4819, 0.5759, 0.5457], ["O", 0.4603, 0.4055, 0.8044], ["O", 0.4767, 0.082, 0.6674], ["O", 0.9399, 0.0303, 0.4897], ["O", 0.1695, 0.5055, 0.8153], ["O", 0.2111, 0.8804, 0.7761], ["O", 0.4766, 0.6211, 0.6823], ["Ti", 0.1792, 0.9, 0.8828], ["Ti", 0.0517, 0.3597, 0.6662], ["Ti", 0.8804, 0.5692, 0.6611], ["O", 0.402, 0.0115, 0.8041], ["O", 0.865, 0.202, 0.5688], ["O", 0.8804, 0.2569, 0.8766], ["Ti", 0.9182, 0.8718, 0.7044], ["O", 0.4752, 0.5006, 0.6028], ["Zr", 0.8232, 0.2472, 0.6276], ["O", 0.0798, 0.3172, 0.7303], ["O", 0.1595, 0.6111, 0.8878], ["O", 0.714, 0.0028, 0.5478], ["O", 0.177, 0.4143, 0.5539], ["Ti", 0.157, 0.5835, 0.5196], ["O", 0.6841, 0.0281, 0.8078], ["O", 0.0801, 0.8064, 0.844], ["O", 0.6437, 0.6243, 0.9843], ["O", 0.8317, 0.3066, 0.7075], ["O", 0.6519, 0.3176, 0.9015], ["O", 0.487, 0.4968, 0.4935], ["O", 0.9031, 0.0386, 0.7098], ["O", 0.1357, 0.8864, 0.5739], ["O", 0.0178, 0.5159, 0.6949], ["Zr", 0.7054, 0.8964, 0.864], ["O", 0.4817, 0.1898, 0.8663], ["Ti", 0.3734, 0.858, 0.7684], ["O", 0.1401, 0.1309, 0.9848], ["Ti", 0.0647, 0.9456, 0.7965], ["O", 0.5393, 0.013, 0.4778], ["O", 0.0072, 0.628, 0.7825], ["O", 0.2526, 0.159, 0.6972], ["Ti", 0.5884, 0.6864, 0.8126], ["O", 0.5662, 0.9678, 0.9152], ["O", 0.6141, 0.5455, 0.8442], ["O", 0.7621, 0.7538, 0.8158], ["O", 0.1707, 0.023, 0.8416], ["O", 0.9879, 0.2087, 0.6609], ["Ti", 0.5925, 0.1455, 0.9129], ["Ti", 0.3422, 0.1024, 0.8486], ["O", 0.8792, 0.9349, 0.9685], ["Zr", 0.5871, 0.8974, 0.5235], ["O", 0.3634, 0.4798, 0.8772], ["Ti", 0.26, 0.2746, 0.5365], ["O", 0.4602, 0.7294, 0.95], ["O", 0.5028, 0.1832, 0.9601], ["O", 0.2355, 0.6247, 0.7234], ["O", 0.7295, 0.0783, 0.8803], ["Ti", 0.5635, 0.0611, 0.7712], ["O", 0.4391, 0.3578, 0.6783], ["Zr", 0.6426, 0.7263, 0.6943], ["O", 0.2838, 0.392, 0.7549], ["O", 0.7134, 0.8159, 0.4843]]}, "definitions": "The barrier for holes is the channel's valence edge less the insulator's, and that for electrons is the insulator's conduction edge less the channel's. By our own rule, the glass's valence edge passes over one filled level for every 20 anions, which in oxides usually puts it 0.2 to 0.7 eV under the highest, and with nitrogen can put it further. Its conduction edge passes over up to as many empty levels that are spread over fewer than ten atoms.", "run_times": ["r²SCAN and HSE06 on the channel's crystal in our DFT code (8 atoms): 120 s on 16 vCPUs (Intel Xeon).", "melt, quench and vibrations of the glass with PET-MAD, 6 runs (105 atoms): 916 to 2,461 s each on 4 vCPUs (AMD EPYC, Intel Xeon).", "r²SCAN relaxation of the glass in our DFT code, 6 runs (105 atoms): 199 to 940 s each on 16 vCPUs (AMD EPYC, Intel Xeon).", "levels of the glass in our DFT code, once with HSE06 and twice with dielectric-dependent PBE0, 6 runs (105 atoms): 274 to 733 s each on 16 vCPUs (AMD EPYC, Intel Xeon).", "melt and quench of the insulator on the channel with PET-MAD, 10 runs (224 atoms): 690 to 1,051 s each on 16 vCPUs (AMD EPYC, Intel Xeon).", "r²SCAN relaxation of the stack in our DFT code, 10 runs (224 atoms): 220 to 467 s each on 16 vCPUs (AMD EPYC, Intel Xeon)."]}